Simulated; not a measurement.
{"series": "The I2 stacking fault on (0 0 0 1) in wurtzite GaN with a guest on a twelfth of the sites of Ga", "what_changes": "the guest", "about": "These values are gathered from the members' own records, and the series may have further members that aren't given here. A pair of members is compared in the methods that have both. The methods disagree on it if two put it in opposite orders, each by more than any stated margin, and it's otherwise too close to tell if one is within that margin. Signs are counted likewise. A percentage is null where the mean size is within the margin. Agreement between methods doesn't show that they're right.", "quantities": [{"quantity": "the fault's energy, in mJ/m²", "methods_and_checks": ["r²SCAN relaxed a member in our DFT code, with plane waves and PAW, and any other functional is a single point on that structure, scaled to its own volume but for HSE06 and TASK. The changes from the pure host missed their check against six measured alloys, of Cu, Ag, Ni and Ge. All fell, as measured, but five fell too far, and the median error was 91% (19 mJ/m²). In Cu that can take the energy below zero, where the measured ones stay positive. The one semiconductor was GeSi, whose measured change is within its own error. Real alloys needn't be random."], "members": [{"member": "none", "r2SCAN": 51.5, "HSE06": 69.3, "PBEsol": 42.5, "r2SCAN in VASP": 46.3}, {"member": "B", "note": "Its 3 quasirandom cells span 8.7 mJ/m². After a slip an atom relaxed by 0.67 Å, so that plane may not have kept its fault.", "r2SCAN": 33.9, "HSE06": 51.9, "PBEsol": 29.5}, {"member": "Sc", "note": "Its 3 quasirandom cells span 1.8 mJ/m².", "r2SCAN": 91.2, "HSE06": 110.0, "PBEsol": 80.1}, {"member": "In", "note": "Its 3 quasirandom cells span 3.7 mJ/m².", "r2SCAN": 53.0, "HSE06": 70.1, "PBEsol": 43.0}], "agreement": {"margin": 3.0, "all methods": {"on_each_member's_sign": {"agree": 4, "disagree": 0}, "on_each_pair's_order": {"agree": 5, "disagree": 0, "too_close_to_tell": 1}}, "HSE06 against r2SCAN": {"on_each_member's_sign": {"agree": 4, "disagree": 0}, "on_each_pair's_order": {"agree": 5, "disagree": 0, "too_close_to_tell": 1}, "mean_difference": 17.9, "mean_absolute_difference_as_percent_of_the_mean_size": 31.2, "mean_absolute_difference_in_changes_between_members_as_percent_of_their_mean_size": 3.1}, "PBEsol against r2SCAN": {"on_each_member's_sign": {"agree": 4, "disagree": 0}, "on_each_pair's_order": {"agree": 5, "disagree": 0, "too_close_to_tell": 1}, "mean_difference": -8.63, "mean_absolute_difference_as_percent_of_the_mean_size": 15.0, "mean_absolute_difference_in_changes_between_members_as_percent_of_their_mean_size": 12.2}}}]}